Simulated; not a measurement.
{"formula": "Sr5MnS6", "space_group": "C2/m", "property": "relaxed structure and formation energy", "method": {"name": "r²SCAN+rVV10", "program": "dft"}, "notes": ["A learned potential took the relaxation's first steps, and DFT finished it. No distortion of lower symmetry was looked for, except any that an order of spins or orbitals brings, so the crystal may be unstable against one.", "The hull is built from a list of measured and predicted phases of these elements, in the same method. Most of those were relaxed by a learned potential and then loosely by DFT, which in a few left the potential's cell as it was.", "In our tests the cohesive energies of 22 transition metals missed by 0.4 eV per atom on average, and a compound carries its elements' errors in proportion.", "A label such as Sr1 counts that element's sites, in the structure's order.", "Our list of phases has no other structure of this formula, so none was compared.", "Its gap is called direct or indirect in the zone of the magnetic cell, which is twice as large as the crystal's primitive cell and folds its bands.", "Without a U, the gap in r²SCAN+rVV10 of a compound with moments on an open d shell can be several times too narrow.", "r²SCAN+rVV10 can choose the wrong magnetic order, or give one to a crystal that really has none."], "values": {"formation_energy_eV_per_atom": -2.187, "energy_above_hull_meV_per_atom": 72, "cohesive_energy_eV_per_atom": 4.82, "band_gap_eV": 2.51, "gap_is_direct": false, "least_direct_gap_eV": 2.57, "density_g_per_cm3": 3.72, "volume_Å3_per_atom": 25.52, "magnetic_order": "antiferromagnetic", "kind_of_order_is_decided_in_this_method": true, "net_moment_μB_per_formula_unit": 0.0, "dimensions_of_bonding": 3, "is_polar": false, "nearest_neighbours_Å": {"Mn–S": 2.77, "Sr–S": 2.94}, "neighbours": {"Sr1": "6 S (4 at 2.94 and 2 at 3.12 Å) [SrS₆ octahedron, angles 84 to 96°]", "Sr2": "6 S (2 at 2.94, 2 at 2.95 and 2 at 3.08 Å) [SrS₆ octahedron, angles 84 to 93°]", "Sr3": "6 S at 2.96 Å [SrS₆ octahedron, angles 84 to 93°]", "Mn": "6 S (2 at 2.77 and 4 at 2.80 Å) [MnS₆ octahedron]", "S1": "1 Mn at 2.77 Å and 5 Sr (2 at 2.95, 2 at 2.96 and 1 at 3.12 Å)", "S2": "1 Mn at 2.80 Å and 5 Sr (2 at 2.94, 2 at 2.96 and 1 at 3.08 Å)"}, "lowest_mixture_of_other_formulas": [{"formula": "SrS", "space_group": "Fm-3m", "share_of_atoms": 0.833, "formation_energy_eV_per_atom": -2.489, "structure_is_from": "the Materials Project"}, {"formula": "MnS", "space_group": "F-43m", "share_of_atoms": 0.167, "formation_energy_eV_per_atom": -1.103, "structure_is_from": "the Materials Project"}], "energy_above_that_mixture_meV_per_atom": 72}, "structure": {"cell": {"a": 7.214, "b": 12.503, "c": 7.204, "beta": 109.49}, "sites": [["Sr", "2a", 0, 0, 0], ["Sr", "4g", 0, 0.3324, 0], ["Sr", "4h", 0, 0.1664, 0.5], ["Mn", "2d", 0, 0.5, 0.5], ["S", "4i", 0.2661, 0, 0.7366], ["S", "8j", 0.2378, 0.3421, 0.7396]], "relaxed_in": "r²SCAN+rVV10", "before_relaxation": {"source": "a calculated one from the Alexandria database", "space_group": "C2/m", "cell": {"a": 7.261, "b": 12.608, "c": 7.25, "beta": 109.36}, "sites": [["Sr", "2a", 0, 0, 0], ["Sr", "4g", 0, 0.3332, 0], ["Sr", "4h", 0, 0.1668, 0.5], ["Mn", "2d", 0, 0.5, 0.5], ["S", "4i", 0.2677, 0, 0.7339], ["S", "8j", 0.2384, 0.3422, 0.7404]]}}, "notes_on_the_results": {"notes": ["Through their 6 S, Sr1 and Sr2 each share edges with 10 Sr and 2 Mn, and corners with 4 Sr (Sr–S–Sr 173 to 174°) and 2 Mn. Through its 6 S, Sr3 shares edges with 9 Sr and 3 Mn, and corners with 6 Sr (Sr–S–Sr 173 to 174°). Through its 6 S, Mn shares edges with 12 Sr, and corners with 6 Sr.", "The formation energy is relative to fcc Sr (ferromagnetic in r²SCAN+rVV10, unlike the real metal; the moments lower that metal by about 8 meV per Sr atom), antiferromagnetic δ-Mn (lower in r²SCAN+rVV10 than its usual form) and orthorhombic S₈.", "The MnS in the mixture lies 13 meV per atom below its usual form, which is in space group Fm-3m (COD 9008675).", "The spins lie 7.2 Å or more apart and hardly couple, so they would be paramagnetic at all but the lowest temperatures."], "on_the_method": {"known_error": "On compounds with a large volume per atom in our tests, it missed measured formation enthalpies by 0.06 eV per atom and volumes by 1.7% on average. Its competing phases and elements may have used any of our builds. Put on one zero, their energies agreed within 0.13 meV per atom in nine of ten, but about one magnetic run in fifty ended in another state."}}, "run_times": {"relaxation_and_ground_state": ["The learned potential PET-OMat, first guess at the structure, which DFT may not use (12 atoms): 8 s on 4 vCPUs (Intel Xeon).", "r²SCAN+rVV10 single point, 4 runs (12 atoms, spin-polarised): from 13 s (40 k-points, light settings) to 17 s (36 k-points) on 4 vCPUs (AMD EPYC), summing to 57 s.", "r²SCAN+rVV10 single point, 8 runs (spin-polarised): from 9 s (24 atoms, 20 k-points, light settings) to 22 s (24 atoms, 60 k-points) on 16 vCPUs (AMD EPYC), summing to 91 s.", "r²SCAN+rVV10 relaxation (12 atoms, 36 k-points, spin-polarised, 4 steps): 12 s on 16 vCPUs (AMD EPYC).", "r²SCAN+rVV10 single point with band energies, 3 runs (24 atoms, 60 k-points, spin-polarised): from 24 s (bands at 10 k-points) to 55 s (bands at 65 k-points) on 16 vCPUs (AMD EPYC), summing to 2.2 min.", "Together these used 68 vCPU-minutes."]}}